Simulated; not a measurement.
{"formula": "SrCrMnP2", "space_group": "I-4m2", "property": "electric field gradients and quadrupole couplings", "method": {"name": "r²SCAN", "program": "dft", "known_error": "In our tests on 74 crystals, none a known magnet or with a U, 83 quadrupole couplings lay typically 10% from the measured ones, but small ones can be far off, and in four salts with nearly degenerate d orbitals Fe's Mössbauer splittings were mostly 1.6 to 3 times too large."}, "notes": ["The gradients are for atoms at rest. Vzz is the tensor's principal value of largest size. A coupling is the size of eQVzz/h, for the isotope's tabulated quadrupole moment Q (Stone, IAEA, INDC(NDS)-0833, 2021).", "The gradients are those of the magnetic state, whose order, uneven filling of the orbitals or slight distortion can give a site a gradient or an asymmetry that the structure's symmetry forbids. Where it makes a site's atoms differ, the largest is given. An NQR line leaves out the hyperfine field of that order, which would split it.", "The remaining notes are on the crystal's structure and ground state.", "r²SCAN can give a metal moments that are too large, or that the real one lacks, and can choose the wrong order."], "caution": "Some of these results are doubtful; see the notes after them.", "values": {"sites": {"Sr": {"Vzz_1e21_V_per_m2": -1.72, "asymmetry": 0.0, "isotope": "87Sr", "quadrupole_coupling_size_MHz": 12.7, "highest_NQR_line_MHz": 2.12}, "Cr": {"Vzz_1e21_V_per_m2": 2.07, "asymmetry": 0.0, "isotope": "53Cr", "quadrupole_coupling_size_MHz": 7.52, "highest_NQR_line_MHz": 3.76}, "Mn": {"Vzz_1e21_V_per_m2": 3.8, "asymmetry": 0.0, "Vzz_axis": "along c", "isotope": "55Mn", "quadrupole_coupling_size_MHz": 30.3, "highest_NQR_line_MHz": 9.09}, "P": {"Vzz_1e21_V_per_m2": 2.2, "asymmetry": 0.18}}}, "structure": {"cell": {"a": 4.006, "c": 12.001}, "sites": [["Sr", "2a", 0, 0, 0], ["Cr", "2c", 0, 0.5, 0.25], ["Mn", "2d", 0, 0.5, 0.75], ["P", "4e", 0, 0, 0.3605]], "relaxed_in": "r²SCAN", "starting_structure": "a calculated one from the Alexandria database"}, "ground_state": {"method": "r²SCAN", "program": "dft", "energy_above_hull_meV_per_atom": 0, "magnetic_order": "antiferromagnetic"}, "notes_on_the_results": {"notes": ["By Löwdin's projections, Mn's d orbitals hold 5.63 electrons, and dxy + dx²−y² − (dxz + dyz)/2 − dz² is +0.07, with z along the axis of Vzz. These counts move charge from anions to cations, so they compare only between sites with like neighbours, and to about 0.03 electron. A positive imbalance makes Vzz more positive, but uneven p orbitals, which aren't counted, often outweigh it.", "At Sr, Cr and P, a coarser mesh of k-points may change the gradient by up to a quarter, or by 0.04 × 10²¹ V/m² where it is small."]}, "run_times": {"this_property": ["r²SCAN single point with electric field gradients, 2 runs (10 atoms, spin-polarised): 53 s (968 k-points) and 87 s (2,000 k-points) on 16 vCPUs (AMD EPYC).", "r²SCAN single point (10 atoms, 512 k-points, spin-polarised): 32 s on 16 vCPUs (AMD EPYC).", "Together these used 46 vCPU-minutes."]}}